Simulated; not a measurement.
{"formula": "Pr2Co2SiC", "space_group": "Immm", "property": "optical response and colour of a metal", "method": {"name": "r²SCAN", "program": "our DFT code", "known_error": "In our tests on 21 metals, its reflectance near 633 nm missed the measured one by 4 percentage points in the median, but by 19 to 28 in copper, TiN and AuAl₂, and in an earlier test by 38 in VN."}, "notes": ["The spectrum is that of independent particles, without local fields or spin–orbit coupling. The free electrons' damping isn't calculated, but taken as 0.1 eV. The transitions between bands are smeared by 0.1 eV, and their lifetimes, which would smooth peaks and dips, are left out.", "A reflectance is a flat surface's at normal incidence, and the colour is that of its mirror reflection in daylight. They and ε are means over polarisations. The film is free-standing and has that mean ε, and the sunlight is AM1.5G. The sphere is far smaller than the wavelength, and a value for a range is a mean over photon energy.", "These are the figures of the magnetic order that is given, and can change much with that order. The plasma energy and colour can be far off if the moments are false. Its magnetic order, with its orbitals, has less symmetry than the structure, and so adds to any difference between polarisations. Domains, or warmth, would average that part out. The 4f electrons of Pr are held in the core, so every transition from or to them is missing.", "The lowest plasmon is taken as the first energy at which ε₁ rises through zero with an ε₂ under 2, or under 5 if that zero is sharp. The strongest peak of energy loss can lie far higher. Over 8 eV ε₁ often grazes zero, so the plasmon can be many eV wide, and another zero could have counted. Its energy hasn't been tested against measurement.", "The remaining notes are on the crystal's structure and ground state.", "Pr is calculated as trivalent, with its 4f electrons held in the core, so their moment and levels are left out. Its PAW file is pslibrary's, regenerated with an added f projector that was set by agreement with VASP.", "r²SCAN can give a metal moments that are too large, or that the real one lacks, and can choose the wrong order."], "values": {"unscreened_plasma_energy_of_free_electrons_eV": 1.84, "polarisation_of_plasmon_and_onset": "along a", "lowest_plasmon_eV": 14.57, "interband_onset_eV": null, "reflectance_percent": {"450 nm": 41, "550 nm": 52, "633 nm": 52, "650 nm": 51}, "permittivity_at_633_nm": {"ε1": 1.5, "ε2": 18}, "interband_ε2": {"0.5 eV": 64, "0.75 eV": 45, "1 eV": 28, "1.25 eV": 26, "1.5 eV": 22, "2 eV": 18, "3 eV": 8.5, "5 eV": 9.5}, "colour_CIELAB": {"L*": 77, "a*": -3, "b*": 10, "C*": 10}, "sunlight_absorbed_by_an_opaque_piece_percent": 48, "daylight_through_a_10_nm_film_percent": 30, "width_of_hyperbolic_range_eV": null, "absorption_of_a_small_sphere_in_water_um2_per_um3": {"400 to 700 nm": 20, "700 to 1350 nm": 4.8}, "mean_interband_ε2_from_800_to_2500_nm": 35}, "structure": {"cell": {"a": 3.918, "b": 6.055, "c": 9.14}, "sites": [["Pr", "4i", 0, 0, 0.3095], ["Co", "4g", 0, 0.2066, 0], ["Si", "2b", 0, 0.5, 0.5], ["C", "2d", 0.5, 0, 0.5]], "relaxed_in": "r²SCAN", "starting_structure": "a measured one from the Crystallography Open Database"}, "ground_state": {"method": "r²SCAN", "program": "our DFT code", "energy_above_hull_meV_per_atom": 0, "magnetic_order_without_4f_moments": "antiferromagnetic"}, "notes_on_the_results": {"notes": ["The free electrons' plasma energy is 1.84 eV (2.4 along a, 1.6 along b and 1.4 along c). The plasmon is given for light polarised along a, where the crystal conducts best. That polarisation's ε₁ first rises through zero at 0.24 eV, but with an ε₂ of 106 that is too damped to count as a plasmon. The lowest zero that is sharp, or has little loss, is the plasmon at 14.57 eV.", "Up to 8 eV, the mean ε₂ of the transitions between bands has local peaks of 64 at 0.5 eV and 9.6 at 4.9 eV. For light polarised along a, the ε₂ of the transitions between bands is already over 1 at 0.3 eV, the lowest energy that is looked at, so no onset is given. A clear window, in which it stays under 1 just above the plasmon, is looked for only where the plasmon lies under 5 eV.", "At 633 nm, by axis, ε is −3.1 + 16i along a, −1.8 + 22i along b and 9.5 + 15i along c. Depending on the polarisation, it reflects 54% along a, 57% along b and 44% along c, a contrast of 13 points.", "The absorption of a small sphere of it in water has no strong, clear peak between 0.5 and 5 eV, but rises to 47 μm² per μm³ by 5 eV. The sphere's plasmon needs ε₁ near −3.5 and a small ε₂.", "From 0.69 eV to 3.17 eV, ε₁ is negative for one polarisation and positive for another, and that is the widest of several such stretches. But to count as hyperbolic it has to be larger in size than ε₂ in both, and no such range is 0.05 eV wide. Within that stretch it comes nearest at 2.28 eV, where ε is −3.1 + 13i along a, −6.3 + 15i along b and 6.2 + 14i along c.", "The order of its spins splits polarisations that the structure makes alike, so its contrast between polarisations and any hyperbolic range may owe something to that order, and aren't given as values."]}, "run_times": {"this_property": ["Our DFT code, r²SCAN single point with independent-particle optics (12 atoms, 512 k-points, 104 empty bands, spin-polarised): 43 min on 16 vCPUs (AMD EPYC)."]}}